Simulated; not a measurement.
{"formula": "HfZr3S8", "space_group": "R-3m", "property": "band gap under pressure", "method": {"name": "r²SCAN+rVV10, from cells of slightly less and more volume with the shape and atoms relaxed, at 0 K", "program": "dft", "known_error": "In our tests of r²SCAN on nine mostly stiff crystals without moments, the gap's dE/d ln V was on average 1.0 eV from the measured one and its dE/dP 7 meV per GPa, though a soft crystal's error per GPa can be many times that."}, "notes": ["The slopes leave out spin–orbit coupling, which can change them.", "The remaining notes are on the crystal's structure and ground state.", "The gap in r²SCAN+rVV10 is typically 20 to 30% too narrow, by our tests."], "structure": {"cell": {"a": 7.334, "c": 18.008}, "sites": [["Hf", "3a", 0, 0, 0], ["Zr", "9e", 0.5, 0, 0], ["S", "6c", 0, 0, 0.2533], ["S", "18h", 0.1653, 0.8347, 0.0798]], "relaxed_in": "r²SCAN+rVV10", "starting_structure": "a calculated one from the Alexandria database"}, "values": {"gap_slope_with_pressure_meV_per_GPa": null, "gap_slope_with_log_volume_eV": null, "least_direct_gap_slope_with_log_volume_eV": null, "hydrostatic_bulk_modulus_GPa": null}, "ground_state": {"method": "r²SCAN+rVV10", "program": "dft", "energy_above_hull_meV_per_atom": 8, "band_gap_eV": 1.1, "band_gap_with_spin_orbit_eV": 1.1, "magnetic_order": "none"}, "notes_on_the_results": {"notes": ["Under pressure the cell's shape doesn't follow smoothly, so the numbers that follow may be far off, and don't count as results. With 2% less and more volume (steps of 0.02 in ln V), and the shape and atoms relaxed, the pressure changes by +0.61 and −0.48 GPa, which is a bulk modulus of 27.2 GPa. Each 1% of volume changes a by 0.12% and c by 0.77%. The r²SCAN+rVV10 gap changes by −97 meV when squeezed and by +96 meV when stretched, so dE/d ln V is 4.83 eV and dE/dP is −177.4 meV per GPa. The least direct gap changes by −123 meV when squeezed and by +112 meV when stretched, so its dE/d ln V is 5.87 eV and its dE/dP is −215.8 meV per GPa.", "The remaining notes are on the crystal's structure and ground state.", "The crystal's relaxation began in space group C2/m with 12 atoms in the primitive cell, and ended within 0.03 Å of the higher symmetry of space group R-3m."]}, "run_times": {"this_property": ["r²SCAN+rVV10 relaxation in a fixed cell, 9 runs (12 atoms, 5×5×5 k-mesh): from 8 s (1 step) to 17 s (3 steps) on 16 vCPUs (AMD EPYC), summing to 2.0 min.", "r²SCAN+rVV10 single point with band energies, 2 runs (12 atoms): 14 s (48 k-points, bands at 25 k-points) and 16 s (3×3×3 k-mesh, bands at 26 k-points) on 4 vCPUs (AMD EPYC).", "r²SCAN+rVV10 single point with band energies (12 atoms, 3×3×3 k-mesh, bands at 52 k-points): 9 s on 16 vCPUs (AMD EPYC).", "Together these used 36 vCPU-minutes."]}}